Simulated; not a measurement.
{"formula": "SrNi4B4", "space_group": "P4_2/n", "property": "relaxed structure and formation energy", "method": {"name": "r²SCAN", "program": "dft", "known_error": "On alloys and other crystals with few anions or none in our tests, it missed measured formation enthalpies by 0.05 eV per atom and volumes by 1.5% on average. Its competing phases and elements may have used any of our builds. Put on one zero, their energies agreed within 0.13 meV per atom in nine of ten, but about one magnetic run in fifty ended in another state."}, "notes": ["A learned potential took the relaxation's first steps, and DFT finished it. No distortion of lower symmetry was looked for, except any that an order of spins or orbitals brings, so the crystal may be unstable against one.", "The hull is built from a list of measured and predicted phases of these elements, in the same method. Most of those were relaxed by a learned potential and then loosely by DFT, which in a few left the potential's cell as it was.", "In our tests the cohesive energies of 22 transition metals missed by 0.4 eV per atom on average, and a compound carries its elements' errors in proportion.", "The states at the Fermi level are averaged over about 0.1 eV.", "Our list of phases has no other structure of this formula, so none was compared."], "structure": {"origin_choice": 2, "cell": {"a": 7.261, "c": 3.695}, "sites": [["Sr", "2a", 0.25, 0.25, 0.25], ["Ni", "8g", 0.1093, 0.6466, 0.1562], ["B", "8g", 0.0446, 0.9194, 0.1551]], "relaxed_in": "r²SCAN", "before_relaxation": {"source": "a calculated one from the Alexandria database", "space_group": "P4_2/n", "origin_choice": 2, "cell": {"a": 7.316, "c": 3.717}, "sites": [["Sr", "2a", 0.25, 0.25, 0.25], ["Ni", "8g", 0.1091, 0.6471, 0.155], ["B", "8g", 0.0445, 0.9205, 0.1537]]}}, "values": {"formation_energy_eV_per_atom": -0.284, "energy_above_hull_meV_per_atom": 112, "cohesive_energy_eV_per_atom": 5.3, "band_gap_eV": 0.0, "states_at_fermi_level_per_eV_per_atom": 0.39, "unenhanced_sommerfeld_coefficient_mJ_per_K2_per_mol_of_atoms": 0.92, "density_g_per_cm3": 6.23, "volume_Å3_per_atom": 10.82, "magnetic_order": "none", "dimensions_of_bonding": 3, "is_polar": false, "nearest_neighbours_Å": {"B–B": 1.76, "Ni–B": 2.0, "Sr–B": 2.85}, "neighbours": {"Sr": "12 B (4 at 2.85, 4 at 2.89 and 4 at 3.30 Å), 8 Ni (4 at 3.07 and 4 at 3.10 Å) and 2 Sr at 3.69 Å [4 more Ni at 3.49 Å]", "Ni": "5 B (4 at 2.00 to 2.08 and 1 at 2.56 Å), 5 Ni (1 at 2.54 and 4 at 2.57 Å) and 2 Sr at 3.07 and 3.10 Å [1 more Ni at 2.90 Å]", "B": "1 B at 1.76 Å, 5 Ni (4 at 2.00 to 2.08 and 1 at 2.56 Å) and 3 Sr (1 at 2.85, 1 at 2.89 and 1 at 3.30 Å)"}, "lowest_mixture_of_other_formulas": [{"formula": "SrNi12B6", "space_group": "R-3m", "share_of_atoms": 0.528, "formation_energy_eV_per_atom": -0.351, "structure_is_from": "the Materials Project"}, {"formula": "SrNi2B2", "space_group": "Cmcm", "share_of_atoms": 0.278, "formation_energy_eV_per_atom": -0.393, "structure_is_by_analogy": true}, {"formula": "SrB6", "space_group": "Pm-3m", "share_of_atoms": 0.194, "formation_energy_eV_per_atom": -0.527, "structure_is_from": "the Materials Project"}], "energy_above_that_mixture_meV_per_atom": 112}, "notes_on_the_results": {"notes": ["The formation energy is relative to fcc Sr (ferromagnetic in r²SCAN, unlike the real metal; the moments lower that metal by about 8 meV per Sr atom), ferromagnetic fcc Ni and α-rhombohedral B.", "No lower state came from starting with parallel or opposed spins."]}, "run_times": {"relaxation_and_ground_state": ["The learned potential PET-OMat, first guess at the structure, which DFT may not use (18 atoms): 8 s on 4 vCPUs (AMD EPYC).", "r²SCAN single point, 3 runs (18 atoms): from 8 s (48 k-points, spin-polarised) to 15 s (192 k-points, light settings) on 4 vCPUs, summing to 34 s.", "r²SCAN single point, 10 runs: from 5 s to 22 s (both of those: 18 atoms, 160 k-points, spin-polarised, light settings) on 16 vCPUs (Intel Xeon), summing to 2.1 min.", "r²SCAN relaxation (18 atoms, 192 k-points, 6 steps): 8 s on 16 vCPUs (AMD EPYC).", "r²SCAN single point with band energies (18 atoms, 224 k-points, bands at 176 k-points): 11 s on 16 vCPUs (Intel Xeon).", "Together these used 42 vCPU-minutes."]}}